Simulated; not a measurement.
{"material": "amorphous SiO₂/largely crystalline HfO₂ with an oxide layer of 75% Sr and 25% In", "family": "dipole layers between amorphous silica and largely crystalline hafnia", "design": {"dopant": "Sr", "codopant": "In", "share": 25}, "added_cations_1e14_per_cm2": {"In": 1.81, "Sr": 5.44}, "method": "Learned potentials made this structure. NEP89 quenched the two films, and PET-MAD relaxed them, and then, with every mass set to 25 u, melted the middle of the stack at 5000 K, held it at 3200 K for 4.5 ps, cooled it to 1400 K in 9 ps and then to 100 K, and relaxed it. r²SCAN at 500 eV (PAW, Γ point, dipole correction) then relaxed it for up to 12 steps, towards 0.12 eV/Å. Atoms tagged 0 stayed where the potentials put them, and those tagged 2 moved as one body. The undoped stacks' and crystalline oxides' values were calculated beforehand in the DFT code, with the same PAW files. A threshold shift is the vacuum step of a blank, which is the same stack with a layer of HfO₂, less this stack's.", "check_against_measurements": "This method missed its check: for six elements, differences between mean shifts were 0.32 V off, where 0.25 was allowed and predicting no change gives 0.44. That supports a large change's direction, and not its size. The other quantities are unchecked. No measured shift was compared for In. Measured with Sr alone, in other stacks: the most negative of five caps of unknown dose (Kirsch et al., Applied Physics Letters, 2008), whose shifts were 0.25 to 0.6 V in size (Sivasubramani et al., VLSI Symposium 2007).", "limits": "There is no silicon channel, gate metal or fixed charge, and the layer was put at the interface by hand. The potentials have no explicit long-range electrostatics. PET-MAD's energies favour large dipoles more than r²SCAN's do, so it probably exaggerates differences between layers. The slab's free faces can set its gap. The melt's height is fixed by an assumed volume for each oxide, which the added thickness mostly repeats.", "note": "This is one small glass. Its step scatters from glass to glass by 0.6 to 1.2 V, depending on the layer, so only the mean of many is a prediction. A state's shares are as the DFT code divides it among the atoms, and another division would give other shares.", "zero_of_the_shifts": "The blank only adds HfO₂ to HfO₂, which should shift nothing, yet its vacuum step lies 0.26 ± 0.05 V from that of the stack with no layer, for an unknown cause. So the zero of these shifts is unsure by about that much, and those from the blank were mostly more negative than the measured ones.", "threshold_shift_of_all_cells_V": {"mean": -1.067, "standard_error": 0.08, "cells": 127, "mean_from_the_stack_with_no_layer": -0.805}, "r2SCAN": {"vacuum_step_hafnia_less_silica_eV": -0.938, "slab_gap_eV": 3.292, "highest_filled_state_shares": {"O": 0.93, "Si": 0.05, "Hf": 0.0, "Sr": 0.02, "In": 0.0}, "lowest_empty_state_shares": {"O": 0.47, "Si": 0.01, "Hf": 0.18, "Sr": 0.01, "In": 0.33}, "threshold_shift_V": -0.688, "largest_force_left_eV_per_angstrom": 0.09, "dopants": {"In": {"effective_coordination_number": 4.75, "oxygen_bond_angstrom": 2.125, "share_of_its_oxygens_on_Si": 0.4, "share_of_its_oxygens_on_Hf": 0.7}, "Sr": {"effective_coordination_number": 5.04, "oxygen_bond_angstrom": 2.515, "share_of_its_oxygens_on_Si": 0.8, "share_of_its_oxygens_on_Hf": 0.4}}, "Si_O_Si_bridges": 39, "oxygens_on_one_Si": 18, "O_O_bonds": 0}, "structure_from_the_learned_potentials": {"cell_angstrom": [10.5, 10.5, 29.0], "elements": "O Si O O O O O O O O O O O Si Si Si O O Si Si O O O O Si Si O Si Si O Si O Si O O O O Si O Si Si O O O Si O O O O O Si O O O O O O O Si O Si O Si O O Si Si Si Si O O O O Hf O O O Hf O O O Hf O O Hf O O Hf Hf O O Hf O O O O Hf O O O O Hf Hf O Hf O Hf Hf O Hf O O O Hf O O Hf O O Hf O O O Hf Hf O Hf O O O O Hf Hf O O Hf O O O O O Hf O O O Sr In O O O Sr Sr In O O O Sr Sr Sr O O", "tags": "10011000111011110011001000001110011011000111110101101001111000011100110012112122211122112221111112212122222121121222112122112111221221122111222111111111111111111", "positions_angstrom": [[8.558, 8.889, 16.788], [8.002, 7.991, 6.017], [7.133, 3.147, 7.388], [7.967, 6.508, 9.437], [3.09, 8.065, 9.78], [8.863, 3.274, 5.48], [6.727, 7.056, 5.63], [1.797, 2.548, 8.466], [3.73, 4.604, 19.669], [7.276, 9.449, 14.57], [1.748, 9.197, 13.58], [3.029, 1.208, 6.552], [0.135, 1.117, 13.064], [3.963, 5.154, 14.403], [10.388, 2.529, 12.229], [8.196, 8.304, 15.261], [7.755, 9.486, 5.355], [6.931, 1.698, 5.131], [4.732, 5.972, 11.686], [1.284, 10.421, 12.604], [6.109, 5.636, 7.763], [7.339, 0.576, 7.491], [0.308, 2.574, 10.636], [2.779, 5.827, 8.368], [5.842, 5.8, 6.176], [6.678, 1.872, 8.258], [9.803, 2.257, 7.935], [6.895, 0.259, 5.932], [4.444, 8.898, 9.474], [0.637, 5.78, 14.672], [1.071, 4.256, 14.608], [10.271, 7.116, 8.148], [10.006, 3.238, 6.617], [0.277, 9.536, 11.622], [8.736, 2.785, 12.095], [5.298, 10.439, 5.934], [5.885, 5.545, 10.569], [7.687, 1.785, 11.285], [10.113, 4.796, 7.063], [2.876, 5.554, 6.768], [8.895, 7.682, 8.806], [7.109, 2.157, 9.787], [8.553, 0.411, 11.066], [4.946, 9.971, 10.542], [2.745, 0.039, 16.633], [3.362, 6.632, 14.568], [8.03, 8.326, 7.601], [0.986, 6.556, 10.452], [1.516, 6.285, 6.184], [3.347, 5.696, 10.918], [9.823, 10.068, 10.456], [4.183, 9.732, 8.1], [6.429, 1.64, 12.23], [0.881, 2.665, 5.968], [4.234, 6.1, 6.045], [4.744, 4.862, 12.922], [3.329, 9.045, 16.108], [2.397, 0.749, 11.885], [2.43, 6.552, 9.838], [3.01, 3.944, 6.575], [10.464, 6.344, 6.724], [6.355, 4.455, 5.36], [4.367, 0.51, 7.138], [0.445, 3.306, 15.797], [0.173, 0.366, 9.342], [6.357, 6.348, 9.216], [2.219, 2.569, 6.887], [7.271, 3.165, 5.775], [0.401, 1.969, 9.123], [5.642, 7.795, 9.225], [9.401, 7.14, 5.718], [5.075, 1.674, 8.04], [8.176, 6.553, 17.929], [9.173, 10.017, 23.441], [3.929, 1.104, 16.262], [7.782, 10.019, 19.357], [5.672, 8.554, 22.048], [8.948, 5.917, 19.714], [2.172, 0.777, 21.861], [2.173, 3.302, 22.05], [7.423, 0.811, 23.817], [7.216, 8.393, 18.332], [0.439, 2.096, 20.197], [3.939, 7.166, 20.168], [7.422, 7.435, 22.338], [3.921, 6.062, 23.809], [7.363, 6.893, 15.276], [6.659, 5.629, 16.646], [2.173, 10.019, 23.443], [3.924, 8.869, 23.869], [9.171, 0.771, 21.858], [5.702, 0.12, 15.553], [5.952, 1.747, 18.174], [0.305, 6.8, 20.141], [2.724, 4.098, 14.553], [7.54, 1.937, 20.229], [7.538, 3.21, 18.458], [3.923, 0.811, 23.813], [2.173, 8.552, 22.05], [2.996, 10.186, 18.283], [5.673, 6.028, 21.856], [2.16, 6.071, 19.586], [3.922, 2.186, 22.342], [9.172, 3.297, 22.053], [5.673, 4.771, 23.438], [7.42, 3.621, 23.868], [3.921, 7.438, 22.34], [0.429, 3.24, 17.822], [7.422, 8.869, 23.865], [5.452, 5.659, 19.764], [7.03, 1.488, 15.38], [0.424, 3.618, 23.868], [7.264, 4.661, 19.969], [5.674, 10.02, 23.441], [9.174, 8.548, 22.05], [0.42, 6.059, 23.818], [9.371, 0.7, 19.718], [5.835, 9.168, 16.972], [9.176, 6.021, 21.857], [2.022, 0.809, 19.738], [2.167, 6.026, 21.859], [3.923, 3.621, 23.868], [2.423, 7.319, 18.059], [4.095, 8.398, 18.077], [0.422, 7.432, 22.343], [4.017, 1.614, 20.153], [5.912, 0.597, 19.793], [5.708, 4.303, 18.097], [0.423, 8.868, 23.869], [7.422, 6.062, 23.809], [7.768, 4.026, 16.552], [2.172, 4.77, 23.441], [7.421, 2.184, 22.343], [7.404, 7.308, 20.206], [5.348, 9.268, 19.414], [0.423, 2.183, 22.342], [5.672, 3.303, 22.047], [9.239, 1.762, 17.974], [5.577, 6.868, 18.052], [2.153, 2.206, 18.213], [5.675, 0.777, 21.861], [9.173, 4.769, 23.442], [0.42, 0.809, 23.813], [0.467, 10.072, 19.578], [9.592, 8.266, 14.47], [9.425, 0.633, 15.653], [3.712, 8.508, 13.889], [9.404, 4.161, 18.834], [5.199, 4.834, 15.405], [0.506, 3.711, 13.112], [0.966, 7.773, 16.102], [4.253, 1.671, 11.051], [4.114, 2.909, 18.302], [9.086, 8.738, 9.975], [4.935, 7.453, 12.295], [1.373, 4.867, 18.222], [0.273, 7.099, 12.632], [6.883, 3.387, 14.14], [6.544, 9.355, 12.244], [1.202, 0.126, 16.281], [4.852, 10.159, 13.799]]}, "structure_after_r2SCAN": {"cell_angstrom": [10.5, 10.5, 29.0], "elements": "O Si O O O O O O O O O O O Si Si Si O O Si Si O O O O Si Si O Si Si O Si O Si O O O O Si O Si Si O O O Si O O O O O Si O O O O O O O Si O Si O Si O O Si Si Si Si O O O O Hf O O O Hf O O O Hf O O Hf O O Hf Hf O O Hf O O O O Hf O O O O Hf Hf O Hf O Hf Hf O Hf O O O Hf O O Hf O O Hf O O O Hf Hf O Hf O O O O Hf Hf O O Hf O O O O O Hf O O O Sr In O O O Sr Sr In O O O Sr Sr Sr O O", "tags": "10011000111011110011001000001110011011000111110101101001111000011100110012112122211122112221111112212122222121121222112122112111221221122111222111111111111111111", "positions_angstrom": [[8.768, 8.822, 16.556], [8.002, 7.991, 6.017], [7.133, 3.147, 7.388], [7.97, 6.512, 9.443], [3.099, 8.081, 9.772], [8.863, 3.274, 5.48], [6.727, 7.056, 5.63], [1.797, 2.548, 8.466], [3.959, 4.491, 19.497], [7.562, 9.465, 14.324], [1.989, 9.311, 13.377], [3.029, 1.208, 6.552], [0.252, 1.143, 12.967], [3.956, 5.113, 14.202], [10.45, 2.568, 12.177], [8.418, 8.271, 15.009], [7.755, 9.486, 5.355], [6.931, 1.698, 5.131], [4.79, 5.876, 11.608], [1.391, 10.459, 12.418], [6.109, 5.636, 7.763], [7.339, 0.576, 7.491], [0.288, 2.635, 10.579], [2.779, 5.827, 8.368], [5.842, 5.8, 6.176], [6.678, 1.872, 8.258], [9.803, 2.257, 7.935], [6.895, 0.259, 5.932], [4.464, 8.89, 9.463], [0.681, 5.646, 14.865], [1.137, 4.156, 14.607], [10.271, 7.116, 8.148], [10.006, 3.238, 6.617], [0.328, 9.517, 11.563], [8.788, 2.795, 12.082], [5.298, 10.439, 5.934], [5.887, 5.411, 10.465], [7.746, 1.79, 11.267], [10.113, 4.796, 7.063], [2.876, 5.554, 6.768], [8.895, 7.682, 8.806], [7.14, 2.151, 9.774], [8.62, 0.433, 11.044], [5.018, 9.939, 10.522], [2.898, -0.146, 16.358], [3.206, 6.527, 14.017], [8.03, 8.326, 7.601], [0.99, 6.574, 10.417], [1.516, 6.285, 6.184], [3.354, 5.738, 10.909], [9.862, 10.059, 10.425], [4.183, 9.732, 8.1], [6.489, 1.656, 12.203], [0.881, 2.665, 5.968], [4.234, 6.1, 6.045], [4.763, 4.689, 12.771], [3.442, 8.828, 15.873], [2.361, 0.836, 11.556], [2.434, 6.569, 9.817], [3.01, 3.944, 6.575], [10.464, 6.344, 6.724], [6.355, 4.455, 5.36], [4.367, 0.51, 7.138], [0.56, 3.056, 15.671], [0.195, 0.367, 9.308], [6.37, 6.322, 9.202], [2.219, 2.569, 6.887], [7.271, 3.165, 5.775], [0.41, 1.969, 9.108], [5.645, 7.763, 9.23], [9.401, 7.14, 5.718], [5.075, 1.674, 8.04], [8.394, 6.481, 17.646], [9.365, 9.884, 23.162], [4.07, 0.885, 15.918], [7.957, 9.911, 19.121], [5.865, 8.42, 21.769], [9.132, 5.81, 19.434], [2.365, 0.643, 21.582], [2.366, 3.168, 21.77], [7.615, 0.677, 23.538], [7.398, 8.318, 18.064], [0.634, 1.982, 19.874], [4.141, 7.068, 19.901], [7.614, 7.302, 22.059], [4.113, 5.928, 23.53], [7.536, 6.889, 15.008], [6.84, 5.62, 16.372], [2.365, 9.885, 23.164], [4.116, 8.736, 23.59], [9.363, 0.637, 21.579], [5.921, 0.052, 15.298], [6.088, 1.656, 17.903], [0.496, 6.682, 19.84], [2.797, 4.009, 14.513], [7.718, 1.834, 19.945], [7.704, 3.117, 18.144], [4.115, 0.678, 23.534], [2.365, 8.418, 21.771], [3.187, 10.027, 18.019], [5.866, 5.894, 21.577], [2.368, 5.925, 19.349], [4.115, 2.053, 22.063], [9.365, 3.163, 21.774], [5.865, 4.637, 23.159], [7.612, 3.487, 23.589], [4.113, 7.304, 22.06], [0.614, 3.047, 17.693], [7.614, 8.736, 23.585], [5.675, 5.571, 19.509], [7.197, 1.472, 15.195], [0.616, 3.484, 23.589], [7.457, 4.547, 19.685], [5.866, 9.886, 23.162], [9.366, 8.415, 21.771], [0.612, 5.926, 23.539], [9.537, 0.584, 19.45], [6.016, 9.055, 16.675], [9.368, 5.887, 21.578], [2.221, 0.65, 19.453], [2.359, 5.892, 21.58], [4.116, 3.487, 23.588], [2.644, 7.125, 17.806], [4.284, 8.258, 17.813], [0.614, 7.298, 22.064], [4.198, 1.5, 19.904], [6.095, 0.5, 19.518], [5.879, 4.235, 17.829], [0.616, 8.734, 23.59], [7.614, 5.928, 23.53], [7.89, 3.987, 16.256], [2.364, 4.636, 23.162], [7.614, 2.05, 22.064], [7.578, 7.18, 19.928], [5.547, 9.172, 19.122], [0.615, 2.05, 22.063], [5.865, 3.17, 21.768], [9.369, 1.653, 17.724], [5.801, 6.788, 17.807], [2.384, 2.03, 17.948], [5.868, 0.644, 21.582], [9.365, 4.635, 23.162], [0.613, 0.675, 23.534], [0.632, 9.953, 19.279], [9.833, 8.167, 14.278], [9.613, 0.642, 15.369], [3.859, 8.445, 13.722], [9.569, 4.074, 18.532], [5.218, 5.044, 15.221], [0.574, 3.753, 13.058], [0.833, 7.72, 16.252], [4.36, 1.658, 11.016], [4.281, 2.859, 18.113], [9.051, 8.771, 9.946], [5.153, 7.317, 12.225], [1.624, 4.642, 18.059], [0.78, 6.993, 12.739], [6.937, 3.375, 13.964], [6.741, 9.194, 12.025], [1.335, -0.057, 16.116], [5.074, 10.04, 13.569]]}, "run_times": ["melt and quench of 2 cells with the learned potential PET-MAD, 64 runs (161 atoms): 3,834 to 8,552 s each on 4 vCPUs (AMD EPYC).", "r²SCAN relaxation, 128 runs (161 atoms): 103 to 1,333 s each on 16 vCPUs (AMD EPYC, Intel Xeon).", "HSE06 single point, 4 runs (161 atoms): 414 to 574 s each on 16 vCPUs (AMD EPYC)."]}